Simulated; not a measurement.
{"formula": "Mg6AlS8", "space_group": "Fm-3m", "property": "Bader charges", "method": {"name": "r²SCAN, with Bader's analysis of the density", "program": "our DFT code", "known_error": "In our tests on over 100 crystals, our DFT code's and VASP's mean charges of an element differed by 0.01 e in the median, and by about 0.3 e at most, in perchlorates, where our DFT code's match a calculation with all the electrons."}, "notes": ["Sites are numbered by element in the order of the structure's list, and are given only where an element's atoms differ by 0.05 e or more.", "A Bader charge is not an oxidation state: in a salt it's usually smaller, and in an alloy it also counts how the atoms share the space.", "Our own script averages the atoms' charges, and gives any maximum of the density on a bond between two like atoms of a non-metal or metalloid to those atoms.", "Electrons between the atoms, as in an electride, count as an atom's unless the density has a maximum there."], "values": {"mean_charges_e": {"Mg": 1.71, "Al": 2.36, "S": -1.58}, "charges_of_unlike_sites_e": {"S1": -1.65, "S2": -1.55}, "mean_basin_volumes_Å3": {"Mg": 5.6, "Al": 4.7, "S": 29.6}}, "structure": {"cell": {"a": 10.326}, "sites": [["Mg", "24d", 0, 0.25, 0.25], ["Al", "4a", 0, 0, 0], ["S", "8c", 0.25, 0.25, 0.25], ["S", "24e", 0.2362, 0, 0]], "relaxed_in": "r²SCAN", "starting_structure": "a calculated one from the Alexandria database"}, "ground_state": {"method": "r²SCAN", "program": "our DFT code", "energy_above_hull_meV_per_atom": 86, "magnetic_order": "none"}, "notes_on_the_results": {"notes": ["The remaining notes are on the crystal's structure and ground state.", "The ground state's Fermi level lies about 0.2 eV below a gap of about 3.5 eV, with 1 hole between them for every 15 atoms."]}, "run_times": {"this_property": ["Our DFT code, r²SCAN single point with Bader charges (15 atoms, 7×7×7 k-mesh): 15 s on 4 vCPUs (AMD EPYC)."]}}